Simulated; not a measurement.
{"formula": "RuRhPt", "space_group": "I4mm", "property": "Mössbauer parameters", "of": {"nucleus": "99Ru"}, "method": {"name": "r²SCAN", "program": "dft", "known_error": "In our tests its isomer shifts missed 11 measured ones by 0.06 mm/s on average, of a range of 1.9."}, "notes": ["The parameters are for atoms at rest. Velocities are for the γ ray of 89.4 keV. The coupling is eQVzz, for the excited level's tabulated quadrupole moment Q of +231 mb (Stone, IAEA, INDC(NDS)-0833, 2021).", "The isomer shift is against Ru metal, from the density at the nucleus by a straight line that is fitted to the measured shifts of 11 sites. Four of those are complex ions, which we calculated in salts of our own choice. We haven't compared this nucleus's calculated couplings with measured ones.", "Spin–orbit coupling is left out, which can move the gradients at and beside Pt. In our tests it moved some heavy elements' by next to nothing, and Bi's in Bi₂Se₃ by over half."], "structure": {"cell": {"a": 2.704, "c": 11.62}, "sites": [["Ru", "2a", 0, 0, 0], ["Rh", "2a", 0, 0, 0.3467], ["Pt", "2a", 0, 0, 0.6689]], "relaxed_in": "r²SCAN", "starting_structure": "a calculated one from the Alexandria database"}, "values": {"sites": {"Ru": {"isomer_shift_mm_per_s": -0.11, "quadrupole_coupling_mm_per_s": -0.11, "Vzz_1e21_V_per_m2": -1.37, "asymmetry": 0, "Vzz_axis": "along c"}}}, "ground_state": {"method": "r²SCAN", "program": "dft", "energy_above_hull_meV_per_atom": 8, "magnetic_order": "none"}, "notes_on_the_results": {"notes": ["By Löwdin's projections, Ru's d orbitals hold 7.17 electrons, and dxy + dx²−y² − (dxz + dyz)/2 − dz² is 0.00, with z along the axis of Vzz. These counts move charge from anions to cations, so they compare only between sites with like neighbours, and to about 0.03 electron. A positive imbalance makes Vzz more positive, but uneven p orbitals, which aren't counted, often outweigh it."]}, "run_times": {"this_property": ["r²SCAN single point with electric field gradients (3 atoms, 24,696 k-points): 19 s on 16 vCPUs (AMD EPYC).", "r²SCAN single point with electric field gradients (3 atoms, 9,000 k-points): 30 s on 4 vCPUs (AMD EPYC).", "r²SCAN single point (3 atoms, 4,608 k-points): 25 s on 4 vCPUs (AMD EPYC).", "Together these used 8.7 vCPU-minutes."]}}